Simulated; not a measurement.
{"about": "The threshold displacement energy is the least kinetic energy that one atom of a crystal has to be given for a defect to be left behind. It decides which ions and electrons damage the crystal in plasma etching, ion implantation and electron microscopy, and it depends strongly on the direction of the kick.", "case": "Hf, bonded to 7 O, in HfO2 (monoclinic baddeleyite structure), kicked in one direction (about 3° off [−1 0 0], 46° from pointing at a bonded neighbour)", "series": ["Displacing Hf, bonded to 7 O, in HfO2 (monoclinic baddeleyite structure), as the kick's direction (indexed in axes of about 5.1, 5.2 and 5.3 Å, with β = 99°) changes", "Displacing an atom A, bonded to 7 X, in crystals AX2 of the monoclinic baddeleyite structure, with the kick's direction fixed (about 3° off [−1 0 0], 46° from pointing at a bonded neighbour), as the crystal changes"], "method": "Born–Oppenheimer molecular dynamics in r²SCAN, in VASP (plane waves to 400 eV, the PAW files Hf_pv, O_GW_new, the Γ point alone, no spin, and Gaussian smearing of 0.1 eV), in a cell of 192 atoms at the lattice constants of r²SCAN. One atom of the relaxed crystal is given the kick, and our own velocity Verlet integrator moves the atoms on VASP's forces. Friction on the half of the atoms that lie farthest from the kick stands in for the rest of the crystal. A trajectory ends once every atom is back on a site of its own element, though not necessarily its first one, or once the damage has stopped changing. What is left is then relaxed, and counts as damage if an atom is still out of place and the cell lies over 0.5 eV above the perfect one. The kick is raised in strides of 20%, or more while no atom gets far, and the first stride that leaves damage is halved. Where an atom first went over 1.8 bonds and came back, at under two thirds of the threshold, the kicks 9.5% on either side are tried too.", "limits": "The nuclei are classical and start at rest, with no thermal or zero-point motion, which would blur the threshold. The electrons stay in their lowest state without spin, so excited states and doping play no part. The cell as a whole is neutral, though a vacancy and an interstitial in it can take opposite charges. Damage counts as lasting if it's still there at the end, however small the barrier to its healing, so much of it may not survive at room temperature. A stronger kick doesn't always leave more damage, and a narrow window of damage can be missed between the kicks that were tried, or below them.", "tests_of_the_method": "The cell's size, the friction and the rules for ending a trajectory were tested without DFT, on 180 thresholds in eight classical models of Si, diamond, SiC, GaN, CdTe, quartz and MgO, against longer runs in cells of about 4,000 atoms with no friction, and with the damage relaxed in both. Of the thresholds for any damage, 60% were the same and 86% within 20%, but 8% differed by over a factor of 1.5, and those for a vacancy and an interstitial did about as well. In the same models a search in steps of 9.5% found a lower window of damage in a tenth of the cases, a median 30% lower. The PAW files' errors at short range are from two free atoms' energy in r²SCAN, in VASP at 400 eV, less that with all electrons, in PySCF. Of 24 relaxed vacancy–interstitial pairs that were drawn at random (in Al2O3, AlN, GaAs, Ge, MgO, Si3N4, SiC, SiGe, SiO2), and run for 0.5 ps at about 250 K, 24 lasted. ", "lab_check": "In oxides this method missed its check against measurements. It sets r²SCAN's least threshold for a vacancy and an interstitial, over 10 to 16 directions, against one study's least threshold for each atom, as measured by irradiation with electrons: Al in Al2O3, 16.4 against 18 eV (−9%, Radiation Effects 74, 181 (1983)); O in Al2O3, 21.6 against 76 eV (−72%, Radiation Effects 74, 181 (1983)); O in MgO, 19.7 against 49 eV (−60%, J. Chem. Phys. 90, 807 (1989)). Other measurements for O in Al2O3 run from 40 to 90 eV. The median error is 60%, against a pass mark of 25%. Of the 3 pairs whose measured values differ by a factor of 1.5 or more, 3 are in the right order, against a mark of 80%, and the error in their log ratios is 81% of those ratios' size, against a mark of 50%. That is 3 of the 6 atoms that were planned, and the rest were left out for their cost and their little use in chips. Our damage may be among any element and has to last only a picosecond or less, whereas a measurement is put down to one element, and sees only defects that last far longer. The cause of the miss isn't known. These lowest pairs were each run for 0.5 ps at about 280 K and at 890 K. That of O in Al2O3 healed in one of its two runs, but the next lowest, at 23.7 eV, lasted, as did the other two.", "crystal_in_r²SCAN": {"name": "HfO2 (monoclinic baddeleyite structure)", "axes_in_which_directions_are_indexed_Å": {"a": [5.091, 0.0, -0.01], "b": [0.0, 5.159, 0.0], "c": [-0.857, 0.0, 5.198]}, "volume_per_atom_Å³": 11.37, "masses_Da": {"Hf": 178.49, "O": 16.0}, "shortest_distance_between_the_supercell's_images_Å": 13.4, "the_struck_atom's_bonds_Å": {"O": [2.03, 2.04, 2.13, 2.13, 2.15, 2.23, 2.24]}, "the_struck_atom's_Bader_charge": 2.63, "mean_Bader_charges": {"Hf": 2.63, "O": -1.32}}, "direction": {"name": "about 3° off [−1 0 0], 46° from pointing at a bonded neighbour", "unit_vector": [-0.999, -0.051, -0.01], "atoms_near_its_line": [{"element": "O", "ahead_Å": 0.73, "aside_Å": 2.0}, {"element": "O", "ahead_Å": 1.1, "aside_Å": 1.95}, {"element": "O", "ahead_Å": 1.13, "aside_Å": 1.92}, {"element": "O", "ahead_Å": 1.5, "aside_Å": 1.55}, {"element": "O", "ahead_Å": 3.42, "aside_Å": 0.95}, {"element": "O", "ahead_Å": 3.85, "aside_Å": 1.83}]}, "threshold_displacement_energy_in_r²SCAN": {"for_any_lasting_damage": {"eV": 44.8, "between_eV": [42.8, 46.9]}, "for_a_vacancy_and_an_interstitial": {"eV": 44.8, "between_eV": [42.8, 46.9]}, "about": "Each is the middle of the two kicks that it lies between. The second needs an empty site: one that is left over when as many sites as possible are each given an atom of their own, within 0.8 of their shortest bond, or 0.65 for an atom of another element that has a nearer site. The second is usually sought up to three times the first, or 153 eV. The first also counts switched bonds and swapped atoms, if they cost over 0.5 eV. Either counts damage among any of the crystal's elements, and not only the struck one."}, "kicks_tried_in_r²SCAN": [{"kick_eV": 11.9, "outcome": "no damage: the crystal healed", "farthest_move_of_the_struck_atom_Å": 1.61, "most_kinetic_energy_of_another_atom_eV": 1.8, "fs": 288, "steps": 79, "drift_in_energy_as_percent_of_the_kick": 4.1}, {"kick_eV": 14.3, "outcome": "no damage: the crystal healed", "farthest_move_of_the_struck_atom_Å": 2.04, "most_kinetic_energy_of_another_atom_eV": 1.1, "fs": 393, "steps": 108, "drift_in_energy_as_percent_of_the_kick": 4.5}, {"kick_eV": 17.2, "outcome": "no damage: the crystal healed", "farthest_move_of_the_struck_atom_Å": 2.43, "most_kinetic_energy_of_another_atom_eV": 1.6, "fs": 375, "steps": 105, "drift_in_energy_as_percent_of_the_kick": 2.9}, {"kick_eV": 20.6, "outcome": "no damage: the crystal healed", "farthest_move_of_the_struck_atom_Å": 2.69, "most_kinetic_energy_of_another_atom_eV": 2.3, "fs": 372, "steps": 109, "drift_in_energy_as_percent_of_the_kick": 3.1}, {"kick_eV": 24.8, "outcome": "no damage: the crystal healed", "farthest_move_of_the_struck_atom_Å": 2.94, "most_kinetic_energy_of_another_atom_eV": 3.1, "fs": 421, "steps": 125, "drift_in_energy_as_percent_of_the_kick": 2.7}, {"kick_eV": 29.7, "outcome": "no damage: the crystal healed", "farthest_move_of_the_struck_atom_Å": 3.28, "most_kinetic_energy_of_another_atom_eV": 4.0, "fs": 753, "steps": 217, "drift_in_energy_as_percent_of_the_kick": 3.0}, {"kick_eV": 35.7, "outcome": "no damage: the crystal healed", "farthest_move_of_the_struck_atom_Å": 3.44, "most_kinetic_energy_of_another_atom_eV": 5.0, "fs": 706, "steps": 209, "drift_in_energy_as_percent_of_the_kick": 2.1}, {"kick_eV": 42.8, "outcome": "no damage: the crystal healed", "farthest_move_of_the_struck_atom_Å": 3.71, "most_kinetic_energy_of_another_atom_eV": 6.1, "fs": 706, "steps": 220, "drift_in_energy_as_percent_of_the_kick": 1.4}, {"kick_eV": 46.9, "outcome": "damage (empty sites: 1 Hf; atoms between sites or sharing one: 2 Hf)", "farthest_move_of_the_struck_atom_Å": 4.62, "most_kinetic_energy_of_another_atom_eV": 7.0, "stored_energy_eV": 11.92, "fs": 830, "steps": 262, "drift_in_energy_as_percent_of_the_kick": -0.4}, {"kick_eV": 51.4, "outcome": "damage (empty sites: 1 Hf; atoms between sites or sharing one: 2 Hf)", "farthest_move_of_the_struck_atom_Å": 4.54, "most_kinetic_energy_of_another_atom_eV": 8.9, "stored_energy_eV": 11.93, "fs": 915, "steps": 289, "drift_in_energy_as_percent_of_the_kick": 1.3}], "course_of_the_weakest_damaging_kick_in_r²SCAN": {"kick_eV": 46.9, "columns": ["fs", "the struck atom's distance from its site, Å", "its kinetic energy, eV", "the cell's potential energy, eV"], "rows": [[9.21, 0.65, 42.4, 4.21], [12.42, 0.86, 39.5, 6.42], [19.13, 1.28, 34.76, 9.11], [28.17, 1.82, 29.46, 13.67], [40.76, 2.44, 19.68, 14.96], [61.93, 3.26, 8.97, 24.41], [92.2, 3.78, 1.11, 28.76], [137.99, 3.83, 0.16, 29.95], [206.23, 3.68, 0.19, 28.75], [311.58, 3.78, 0.23, 27.23], [463.56, 3.95, 0.44, 22.93], [694.85, 4.56, 0.07, 18.39]], "highest_potential_energy": {"eV": 30.92, "as_percent_of_the_kick": 66, "fs": 118.8, "the_struck_atom's_distance_from_its_site_Å": 3.85}, "most_kinetic_energy_of_another_atom": {"element": "Hf", "eV": 6.95, "fs": 86.7}, "closest_approaches_Å": {"Hf–Hf": 2.15, "Hf–O": 1.56, "O–O": 1.97}, "error_of_the_PAW_files_for_two_free_atoms_that_close_as_percent_of_the_kick": {"Hf–Hf": -0.2, "Hf–O": 0.0}}, "what_it_leaves_in_r²SCAN": {"kick_eV": 46.9, "the_struck_atom_ends": "between sites, 4.4 Å from its start", "empty_sites": [{"element": "Hf", "from_the_struck_atom's_site_Å": 0.0}], "atoms_out_of_place": 2, "those_atoms": [{"atom": "the struck Hf (number 0)", "moved_Å": 4.44, "nearest_site": "Hf", "from_that_site_Å": 1.92, "from_the_nearest_empty_site_or_its_periodic_image_Å": 4.44, "neighbours_Å": [["O", 1.99], ["O", 2.01], ["O", 2.01], ["O", 2.02], ["O", 2.03], ["O", 2.33], ["O", 2.68], ["Hf", 2.74]]}, {"atom": "another Hf (number 13)", "moved_Å": 1.39, "nearest_site": "Hf", "from_that_site_Å": 1.39, "from_the_nearest_empty_site_or_its_periodic_image_Å": 9.05, "neighbours_Å": [["O", 1.95], ["O", 1.98], ["O", 2.01], ["O", 2.16], ["O", 2.17], ["O", 2.25], ["Hf", 2.98]]}], "atoms_that_took_a_like_atom's_site": 0, "stored_energy_eV": 11.92, "stored_as_percent_of_the_kick": 25}, "energies_by_method": {"about": "Single points in VASP, without spin, on the r²SCAN structures from the kick of 46.9 eV, each less the perfect cell's energy in the same method. They show how far the methods agree on the energies behind the threshold, and aren't thresholds themselves.", "potential_energy_of_its_highest_frame": {"r²SCAN": {"eV": 30.92}, "PBEsol": {"eV": 29.22, "percent_over_r²SCAN": -5.5}, "RPBE": {"eV": 30.42, "percent_over_r²SCAN": -1.6}, "HSE06": {"eV": 31.2, "percent_over_r²SCAN": 0.9}, "with_other_settings": {"r²SCAN on four k-points": {"eV": 30.94, "percent_over_r²SCAN": 0.0}}, "the_methods_agree_on_its_sign": true}, "energy_stored_in_the_relaxed_damage": {"r²SCAN": {"eV": 11.92}, "PBEsol": {"eV": 11.32, "percent_over_r²SCAN": -5.1}, "RPBE": {"eV": 11.78, "percent_over_r²SCAN": -1.2}, "HSE06": {"eV": 12.08, "percent_over_r²SCAN": 1.3}, "with_other_settings": {"r²SCAN on four k-points": {"eV": 11.93, "percent_over_r²SCAN": 0.1}}, "the_methods_agree_on_its_sign": true}, "spin": "In r²SCAN, a start from parallel moments on the atoms around the damage finds no lower state with spin."}, "projectiles_from_r²SCAN's_threshold_for_any_damage": {"about": "The least energy with which each could hand a free atom of this element 44.8 eV, in one head-on collision. These aren't a real ion's thresholds: it loses energy on its way in and pushes on several atoms at once, but in a compound can hand on more by way of another element's atom.", "ions_eV": {"H": 2010.0, "He": 522.0, "B": 208.0, "F": 129.0, "Ar": 74.9, "As": 53.8, "Xe": 45.9}, "electron_keV": 1490.0}, "structures": {"about": "Lengths are in Å, positions are Cartesian, and atoms are counted from 0.", "primitive_cell": {"symbols": ["Hf", "Hf", "Hf", "Hf", "O", "O", "O", "O", "O", "O", "O", "O"], "cell": [[5.0915, 0.0, -0.0104], [0.0, 5.1587, 0.0], [-0.8572, 0.0, 5.1976]], "positions": [[0.4599, 0.216, 4.1151], [3.7744, 4.9427, 1.0721], [3.3457, 2.7954, 3.6709], [0.8885, 2.3634, 1.5163], [0.2476, 3.8289, 0.1092], [3.9866, 1.3299, 5.078], [4.4152, 1.2495, 2.4792], [-0.181, 3.9092, 2.708], [2.0543, 0.856, 0.8077], [2.1799, 4.3027, 4.3795], [2.6085, 3.4354, 1.7807], [1.6257, 1.7234, 3.4065]]}, "struck_atom_of_the_primitive_cell": 0, "supercell_in_primitive_vectors": [[2, 0, 2], [1, -1, -2], [2, 2, 0]], "struck_atom_of_the_supercell": {"number": 0, "starts_at": [0.461, 0.216, 4.115]}, "supercell_after_the_kick_of_46.9_eV": {"symbols": ["Hf", "Hf", "Hf", "Hf", "O", "O", "O", "O", "O", "O", "O", "O", "Hf", "Hf", "Hf", "Hf", "O", "O", "O", "O", "O", "O", "O", "O", "Hf", "Hf", "Hf", "Hf", "O", "O", "O", "O", "O", "O", "O", "O", "Hf", "Hf", "Hf", "Hf", "O", "O", "O", "O", "O", "O", "O", "O", "Hf", "Hf", "Hf", "Hf", "O", "O", "O", "O", "O", "O", "O", "O", "Hf", "Hf", "Hf", "Hf", "O", "O", "O", "O", "O", "O", "O", "O", "Hf", "Hf", "Hf", "Hf", "O", "O", "O", "O", "O", "O", "O", "O", "Hf", "Hf", "Hf", "Hf", "O", "O", "O", "O", "O", "O", "O", "O", "Hf", "Hf", "Hf", "Hf", "O", "O", "O", "O", "O", "O", "O", "O", "Hf", "Hf", "Hf", "Hf", "O", "O", "O", "O", "O", "O", "O", "O", "Hf", "Hf", "Hf", "Hf", "O", "O", "O", "O", "O", "O", "O", "O", "Hf", "Hf", "Hf", "Hf", "O", "O", "O", "O", "O", "O", "O", "O", "Hf", "Hf", "Hf", "Hf", "O", "O", "O", "O", "O", "O", "O", "O", "Hf", "Hf", "Hf", "Hf", "O", "O", "O", "O", "O", "O", "O", "O", "Hf", "Hf", "Hf", "Hf", "O", "O", "O", "O", "O", "O", "O", "O", "Hf", "Hf", "Hf", "Hf", "O", "O", "O", "O", "O", "O", "O", "O"], "cell": [[8.4685, 0.0, 10.3744], [6.806, -5.1587, -10.4056], [10.183, 10.3175, -0.0208]], "positions": [[-3.66, -0.11, 2.5], [3.73, 4.91, 1.07], [3.28, 2.77, 3.66], [0.9, 2.3, 1.65], [0.24, 3.79, 0.1], [3.96, 1.34, 5.1], [4.41, 1.26, 2.49], [-0.2, 3.91, 2.69], [2.02, 0.79, 0.84], [2.23, 4.41, 4.31], [2.66, 3.37, 1.7], [1.57, 1.9, 3.46], [6.38, 0.21, -1.1], [8.96, 5.18, -3.0], [9.32, 2.64, -1.49], [6.82, 2.33, -3.72], [6.25, 3.83, -5.14], [9.95, 1.3, -0.1], [10.34, 1.23, -2.7], [5.82, 3.93, -2.54], [7.96, 0.79, -4.36], [8.24, 4.41, -1.11], [8.56, 3.31, -3.51], [7.52, 1.77, -1.76], [5.5, 0.25, 4.11], [8.93, 4.96, 1.07], [8.44, 2.79, 3.65], [5.96, 2.39, 1.51], [5.38, 3.87, 0.06], [9.1, 1.37, 5.05], [9.51, 1.24, 2.47], [4.93, 3.92, 2.67], [7.13, 0.86, 0.8], [7.25, 4.26, 4.38], [7.71, 3.46, 1.69], [6.72, 1.74, 3.36], [4.64, 0.22, 9.3], [8.0, 4.92, 6.26], [7.59, 2.78, 8.85], [5.09, 2.35, 6.73], [4.48, 3.81, 5.31], [8.26, 1.27, 10.2], [8.69, 1.29, 7.63], [4.05, 3.9, 7.9], [6.31, 0.93, 5.97], [6.4, 4.26, 9.57], [6.82, 3.44, 7.0], [5.88, 1.66, 8.62], [5.54, 5.33, 4.12], [9.12, 10.11, 1.0], [8.52, 7.93, 3.68], [5.93, 7.37, 1.51], [5.39, 9.09, 0.33], [9.09, 6.41, 5.05], [9.49, 6.34, 2.5], [4.92, 9.0, 2.84], [7.2, 6.05, 0.69], [7.13, 9.52, 4.28], [7.61, 8.68, 1.8], [6.75, 6.81, 3.34], [11.53, 0.18, -1.1], [14.82, 4.98, -4.2], [14.39, 2.8, -1.58], [11.91, 2.33, -3.66], [11.11, 3.66, -4.97], [15.01, 1.32, -0.16], [15.44, 1.25, -2.75], [10.73, 3.95, -2.37], [13.1, 0.87, -4.41], [13.25, 4.3, -0.84], [13.59, 3.46, -3.44], [12.65, 1.73, -1.78], [10.68, 0.22, 4.11], [13.99, 4.93, 1.08], [13.57, 2.79, 3.64], [11.1, 2.35, 1.52], [10.38, 3.79, 0.15], [14.15, 1.32, 5.05], [14.59, 1.23, 2.45], [10.01, 3.88, 2.7], [12.25, 0.84, 0.79], [12.39, 4.3, 4.34], [12.83, 3.4, 1.75], [11.83, 1.74, 3.41], [9.87, 0.26, 9.26], [13.13, 4.97, 6.2], [12.7, 2.81, 8.82], [10.25, 2.4, 6.67], [9.58, 3.82, 5.28], [13.3, 1.37, 10.27], [13.72, 1.25, 7.66], [9.16, 3.92, 7.87], [11.4, 0.86, 6.0], [11.56, 4.37, 9.51], [11.99, 3.43, 6.92], [10.97, 1.8, 8.6], [11.57, 5.38, -1.04], [14.83, 10.08, -4.17], [14.41, 7.96, -1.53], [11.91, 7.62, -3.64], [11.32, 9.1, -5.09], [15.0, 6.5, -0.11], [15.39, 6.38, -2.67], [10.86, 9.13, -2.52], [12.88, 5.94, -4.32], [13.29, 9.54, -0.88], [13.66, 8.58, -3.44], [12.66, 6.95, -1.73], [10.66, 5.35, 4.1], [13.95, 10.11, 1.07], [13.53, 7.98, 3.67], [11.1, 7.53, 1.53], [10.56, 8.98, 0.0], [14.13, 6.52, 5.08], [14.65, 6.37, 2.47], [9.91, 8.91, 2.5], [12.21, 5.91, 0.86], [12.49, 9.47, 4.29], [12.88, 8.5, 1.67], [11.79, 6.89, 3.41], [9.77, 5.35, 9.29], [12.85, 10.16, 6.07], [12.61, 7.97, 8.82], [10.18, 7.52, 6.66], [9.35, 8.85, 5.33], [13.31, 6.53, 10.26], [13.75, 6.41, 7.7], [9.15, 9.07, 7.88], [11.37, 5.97, 6.01], [11.56, 9.55, 9.52], [11.97, 8.5, 6.93], [10.9, 6.92, 8.63], [15.71, 0.17, 4.08], [18.9, 4.91, 1.07], [18.54, 2.72, 3.68], [16.14, 2.34, 1.46], [15.54, 3.81, 0.06], [19.25, 1.27, 5.06], [19.66, 1.22, 2.46], [15.13, 3.88, 2.65], [17.26, 0.75, 0.83], [17.68, 4.52, 3.94], [17.97, 3.24, 1.63], [16.81, 1.8, 3.44], [16.56, 5.39, -1.13], [19.89, 10.06, -4.17], [19.42, 7.94, -1.59], [16.95, 7.48, -3.74], [16.42, 9.0, -5.15], [20.12, 6.54, -0.13], [20.54, 6.37, -2.73], [15.94, 9.08, -2.54], [18.0, 5.91, -4.12], [18.33, 9.55, -0.91], [18.75, 8.51, -3.51], [17.64, 7.0, -1.69], [15.86, 5.35, 4.03], [19.0, 10.14, 1.02], [18.56, 8.07, 3.65], [16.13, 7.55, 1.49], [15.55, 9.01, 0.08], [19.04, 6.77, 5.19], [19.81, 6.26, 2.48], [15.12, 9.09, 2.66], [17.23, 5.95, 0.85], [17.48, 9.57, 4.31], [17.92, 8.55, 1.68], [16.86, 7.02, 3.41], [14.79, 5.38, 9.27], [18.19, 10.17, 6.23], [17.81, 8.04, 8.86], [15.24, 7.62, 6.65], [14.78, 9.03, 5.28], [18.4, 6.52, 10.29], [18.88, 6.5, 7.77], [14.29, 8.98, 8.01], [16.38, 5.99, 5.94], [16.57, 9.4, 9.63], [17.03, 8.64, 6.97], [16.23, 6.68, 8.39], [20.14, 5.3, 4.61], [24.16, 10.07, 1.03], [23.77, 7.86, 3.65], [21.2, 7.72, 1.45], [20.58, 9.05, 0.04], [24.05, 6.61, 5.2], [24.61, 6.46, 2.31], [20.18, 9.06, 2.66], [22.43, 6.03, 0.81], [22.55, 9.43, 4.33], [22.92, 8.63, 1.73], [21.97, 6.84, 3.35]]}}, "run_times": ["r²SCAN relaxation of the crystal's own cell in VASP (12 atoms): 1,256 s on 16 vCPUs (AMD EPYC).", "r²SCAN relaxation in VASP (192 atoms): 913 s on 32 vCPUs (AMD EPYC).", "a leg of a r²SCAN trajectory in VASP, 23 runs (192 atoms): 1,495 to 7,383 s each on 32 vCPUs (AMD EPYC, Intel Xeon).", "r²SCAN relaxation after a trajectory, in VASP, 2 runs (192 atoms): 1,105 to 1,133 s each on 32 vCPUs (AMD EPYC, Intel Xeon).", "single points in VASP (r²SCAN, PBEsol, RPBE), 3 runs (192 atoms): 383 to 500 s each on 32 vCPUs (AMD EPYC, Intel Xeon).", "single point in VASP (r²SCAN), 4 runs (192 atoms): 417 to 1,278 s each on 32 vCPUs (AMD EPYC).", "single points in VASP (r²SCAN, HSE06), 3 runs (192 atoms): 2,494 to 3,089 s each on 32 vCPUs (AMD EPYC).", "r²SCAN single point in VASP, with Bader's charges by critic2 (192 atoms): 284 s on 32 vCPUs (AMD EPYC)."]}